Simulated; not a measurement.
{"formula": "Ca2LaSbN", "space_group": "P4/mmm", "property": "optical response and colour of a metal", "method": {"name": "r²SCAN", "program": "dft", "known_error": "In our tests on 21 metals, its reflectance near 633 nm missed the measured one by 4 percentage points in the median, but by 19 to 28 in copper, TiN and AuAl₂, and in an earlier test by 38 in VN."}, "notes": ["The spectrum is that of independent particles, without local fields or spin–orbit coupling. The free electrons' damping isn't calculated, but taken as 0.1 eV. The transitions between bands are smeared by 0.1 eV, and their lifetimes, which would smooth peaks and dips, are left out.", "A reflectance is a flat surface's at normal incidence, and the colour is that of its mirror reflection in daylight. They and ε are means over polarisations. The film is free-standing and has that mean ε, and the sunlight is AM1.5G. The sphere is far smaller than the wavelength, and a value for a range is a mean over photon energy. The dip is the lowest clear local minimum from 390 to 750 nm, and its place is only rough.", "r²SCAN misplaces the f levels of La, so the transitions from or to them are unreliable.", "The lowest plasmon is taken as the first energy at which ε₁ rises through zero with an ε₂ under 2, or under 5 if that zero is sharp. The strongest peak of energy loss can lie far higher. Over 8 eV ε₁ often grazes zero, so the plasmon can be many eV wide, and another zero could have counted. Its energy hasn't been tested against measurement."], "values": {"unscreened_plasma_energy_of_free_electrons_eV": 3.42, "least_unscreened_plasma_energy_over_polarisations_eV": 3.12, "polarisation_of_plasmon_and_onset": "across c", "lowest_plasmon_eV": 10.82, "interband_onset_eV": null, "reflectance_percent": {"450 nm": 30, "550 nm": 21, "633 nm": 15, "650 nm": 14}, "permittivity_at_633_nm": {"ε1": 4.5, "ε2": 1.7}, "dip_in_reflectance": {"wavelength_nm": 710, "reflectance_percent": 12}, "interband_ε2": {"0.5 eV": 18, "0.75 eV": 8.7, "1 eV": 5.7, "1.25 eV": 3.9, "1.5 eV": 3.0, "2 eV": 1.5, "3 eV": 7.1, "5 eV": 6.6}, "colour_CIELAB": {"L*": 52, "a*": -3, "b*": -15, "C*": 15}, "sunlight_absorbed_by_an_opaque_piece_percent": 65, "daylight_through_a_10_nm_film_percent": 75, "width_of_hyperbolic_range_eV": 0.0, "absorption_of_a_small_sphere_in_water_um2_per_um3": {"400 to 700 nm": 6.3, "700 to 1350 nm": 19}, "mean_interband_ε2_from_800_to_2500_nm": 7.1}, "structure": {"cell": {"a": 4.901, "c": 5.013}, "sites": [["Ca", "2e", 0, 0.5, 0.5], ["La", "1a", 0, 0, 0], ["Sb", "1c", 0.5, 0.5, 0], ["N", "1b", 0, 0, 0.5]], "relaxed_in": "r²SCAN", "starting_structure": "a calculated one from the Alexandria database"}, "ground_state": {"method": "r²SCAN", "program": "dft", "energy_above_hull_meV_per_atom": 58, "magnetic_order": "none"}, "notes_on_the_results": {"notes": ["The free electrons' plasma energy is 3.42 eV (3.6 across c and 3.1 along c). The plasmon is given for light polarised across c, where the crystal conducts best. That polarisation's ε₁ first rises through zero at 1.54 eV, but with an ε₂ of 3.2 that is too damped to count as a plasmon. With such a loss a zero counts only if its width is under a fifth of its energy, and this one's width is 0.77 eV. The lowest zero that is sharp, or has little loss, is the plasmon at 10.82 eV.", "Up to 8 eV, the mean ε₂ of the transitions between bands has a local peak of 16 at 4.2 eV. For light polarised across c, the ε₂ of the transitions between bands is already over 1 at 0.3 eV, the lowest energy that is looked at, so no onset is given. A clear window, in which it stays under 1 just above the plasmon, is looked for only where the plasmon lies under 5 eV.", "At 633 nm, depending on the polarisation, it reflects 14% across c and 17% along c, a contrast of 3 points.", "Between 0.5 and 5 eV, a small sphere of it in water absorbs with its most prominent peak at 1.29 eV, where its cross-section for each volume is 27 μm² per μm³ and ε is −2.8 + 4.3i for the polarisation that absorbs most. By 5 eV that cross-section has risen further, to 76. The sphere's plasmon needs ε₁ near −3.5 and a small ε₂.", "From 4.24 eV to 4.57 eV, ε₁ is negative for one polarisation and positive for another, and that is the widest of several such stretches. But to count as hyperbolic it has to be larger in size than ε₂ in both, and no such range is 0.05 eV wide. Within that stretch it comes nearest at 4.30 eV, where ε is −2.5 + 15i across c and 1.6 + 11i along c."]}, "run_times": {"this_property": ["r²SCAN single point with independent-particle optics (5 atoms, 490 k-points, 245-point k-mesh for the optics, 87 bands, k·p interpolation between the k-points): 31 s on 4 vCPUs (AMD EPYC)."]}}